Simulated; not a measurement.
{"formula": "CoGaSn", "space_group": "F-43m", "property": "relaxed structure and formation energy", "method": {"name": "r²SCAN", "program": "dft", "known_error": "On alloys and other crystals with few anions or none in our tests, it missed measured formation enthalpies by 0.05 eV per atom and volumes by 1.5% on average. Its competing phases and elements may have used one too. Put on one zero, their energies agreed within 0.13 meV per atom in nine of ten, but about one magnetic run in fifty ended in another state."}, "notes": ["A learned potential took the relaxation's first steps, and DFT finished it. No distortion of lower symmetry was looked for, except any that an order of spins or orbitals brings, so the crystal may be unstable against one.", "The values with spin–orbit coupling rest on a further run, with no atom moved. All the others leave it out.", "The hull is built from a list of measured and predicted phases of these elements, in the same method. Most of those were relaxed by a learned potential and then loosely by DFT, which in a few left the potential's cell as it was.", "In our tests the cohesive energies of 22 transition metals missed by 0.4 eV per atom on average, and a compound carries its elements' errors in proportion.", "The states at the Fermi level are averaged over about 0.1 eV.", "Our list of phases has no other structure of this formula, so none was compared.", "r²SCAN puts the magnetic metals Cr, Fe and Co too low in energy beside many of their compounds, so one that has been made can seem unstable, most of all where that element is among its competing phases. In our tests, the formation energies of CoSb, Co₂P, Zr₂Co, HfCo₂, FeGe, FeSi and Cr₃Si lay about 0.1 to 0.2 eV per atom above measured ones, but those of Pt's alloys with Cr or Fe (CrPt₃, FePt, FePt₃ and Fe₃Pt) lay about as far below. r²SCAN puts grey tin, the reference for Sn, about 0.1 eV per atom too far below white tin, the metal (against the real difference in Mehl et al., arXiv:2010.07168). So a metal's formation energy can be about 0.1 eV too high for each Sn atom, as our fit to measured intermetallics also finds, with a wide scatter. That changes its energy above the hull only where elemental Sn is a competing phase."], "values": {"formation_energy_eV_per_atom": 0.001, "energy_above_hull_meV_per_atom": 127, "cohesive_energy_eV_per_atom": 3.61, "band_gap_eV": 0.0, "states_at_fermi_level_per_eV_per_atom": 0.64, "unenhanced_sommerfeld_coefficient_mJ_per_K2_per_mol_of_atoms": 1.51, "density_g_per_cm3": 8.09, "volume_Å3_per_atom": 16.92, "magnetic_order": "none", "formation_energy_with_spin_orbit_eV_per_atom": 0.002, "band_gap_with_spin_orbit_eV": 0.0, "states_at_fermi_level_with_spin_orbit_per_eV_per_atom": 0.64, "dimensions_of_bonding": 3, "is_polar": false, "nearest_neighbours_Å": {"Co–Ga": 2.54, "Co–Sn": 2.54}, "neighbours": {"Co": "4 Ga at 2.54 Å and 4 Sn at 2.54 Å", "Ga": "4 Co at 2.54 Å and 6 Sn at 2.94 Å", "Sn": "4 Co at 2.54 Å and 6 Ga at 2.94 Å"}, "lowest_mixture_of_other_formulas": [{"formula": "CoGa", "space_group": "Pm-3m", "share_of_atoms": 0.667, "formation_energy_eV_per_atom": -0.189, "structure_is_from": "the Materials Project"}, {"formula": "Sn", "share_of_atoms": 0.333}], "energy_above_that_mixture_meV_per_atom": 127}, "structure": {"cell": {"a": 5.877}, "sites": [["Co", "4a", 0, 0, 0], ["Ga", "4c", 0.25, 0.25, 0.25], ["Sn", "4d", 0.75, 0.75, 0.75]], "relaxed_in": "r²SCAN", "before_relaxation": {"source": "a calculated one from the Open Quantum Materials Database", "space_group": "F-43m", "cell": {"a": 5.945}, "sites": [["Co", "4a", 0, 0, 0], ["Ga", "4c", 0.25, 0.25, 0.25], ["Sn", "4d", 0.75, 0.75, 0.75]]}}, "notes_on_the_results": {"notes": ["The formation energy is relative to ferromagnetic fcc Co (lower in r²SCAN than its usual form), α-Ga and grey Sn.", "No lower state came from starting with parallel or opposed spins."]}, "run_times": {"relaxation_and_ground_state": ["The learned potential PET-OMat, first guess at the structure, which DFT may not use (3 atoms): 7 s on 4 vCPUs (AMD EPYC).", "r²SCAN single point, 8 runs: from 5 s (3 atoms, 9×9×9 k-mesh, light settings) to 23 s (6 atoms, 432 k-points, spin-polarised, light settings) on 4 vCPUs (AMD EPYC), summing to 80 s.", "r²SCAN relaxation, 2 runs (3 atoms): 8 s (9×9×9 k-mesh, 5 steps) and 13 s (16×16×16 k-mesh, 4 steps) on 4 vCPUs (AMD EPYC).", "r²SCAN single point with band energies (3 atoms, 1,024 k-points, bands at 145 k-points): 7 s on 4 vCPUs (AMD EPYC).", "r²SCAN single point with density of states (3 atoms, 14×14×14 k-mesh): 11 s on 4 vCPUs (AMD EPYC).", "r²SCAN+SOC single point with density of states (3 atoms, 14×14×14 k-mesh): 10 s on 16 vCPUs (AMD EPYC).", "Together these used 11 vCPU-minutes."]}}